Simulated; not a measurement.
{"formula": "Ti3SnH", "space_group": "Pm-3m", "property": "magnetic ground state among collinear orders", "method": {"name": "r²SCAN", "program": "dft", "known_error": "On metals with no moment on V to Ni or in an f shell in our tests, it told rightly whether a magnet has a net moment or is an antiferromagnet in 4 of 7, gave moments to 7 of 18 that have no magnetic order, and made weak magnets' moments several times too large. Its competing phases and elements may have used one too. Put on one zero, their energies agreed within 0.13 meV per atom in nine of ten, but about one magnetic run in fifty ended in another state."}, "notes": ["The moments are spins alone, and a site's is that within a sphere whose radius is about 0.4 of its atom's shortest bond.", "The values with spin–orbit coupling rest on a further run, with no atom moved and the spins started along c. All the others leave it out."], "caution": "Some of these results are doubtful; see the notes after them.", "structure": {"cell": {"a": 4.167}, "sites": [["Ti", "3c", 0, 0.5, 0.5], ["Sn", "1a", 0, 0, 0], ["H", "1b", 0.5, 0.5, 0.5]], "relaxed_in": "r²SCAN", "starting_structure": "a calculated one from the Materials Project"}, "values": {"magnetic_order": "antiferromagnetic", "kind_of_order_is_decided_in_this_method": false, "net_moment_μB_per_formula_unit": 0.0, "site_moments_μB": {"Ti": [0.26, -0.26]}, "with_spin_orbit": {"sizes_of_spin_moments_μB": {"Ti": 0.26}}, "without_it_on_the_same_k_points": {"sizes_of_spin_moments_μB": {"Ti": 0.26}}, "list_of_orders": [{"order": "the ground state's order (spins opposed in half of the Ti–Ti pairs at 2.94 Å)", "energy_meV_per_magnetic_atom": -1.6}, {"order": "parallel spins", "energy_meV_per_magnetic_atom": 0}, {"order": "no moments", "energy_meV_per_magnetic_atom": 3.4}]}, "ground_state": {"method": "r²SCAN", "program": "dft", "energy_above_hull_meV_per_atom": 0}, "notes_on_the_results": {"notes": ["By their coarse meshes of k-points, the list's energies can be several meV off.", "The magnetic order is undecided, since the lowest states are too close to rank with confidence. One of them has a net moment of 0.9 μB per formula unit, and the values are for another. Spins are opposed in half of the Ti–Ti pairs at 2.95 Å and in all at 4.17 Å. The spins form alternating (111) layers, 2.4 Å apart. DFT often gives a metal weak moments that the real one lacks, so this one's may not be real.", "This is the lowest state found from six collinear starts. The list's distances and energies, per Ti, are from rougher runs with fewer k-points, on the structure relaxed from parallel spins. With the two compared states relaxed and with the full k-points, this state lies 2.7 meV per Ti below parallel spins.", "In its magnetic order, a distortion strains the crystal by up to 0.4%, which is averaged out in the structure that is given."]}}